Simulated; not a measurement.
{"material": "amorphous La₂O₃", "defect": "Sr in place of La", "method": "These results are calculated by density functional theory, in the hybrid HSE06 unless a key names another functional. The film is modelled by 6 periodic cells, with no surface, which were chosen from 9 for a low energy and a wide gap. First the learned potential PET-MAD-S 1.6 quenched them from the melt at about 400 K/ps, with springs to keep hot anions from pairing. r²SCAN then aged each by keeping whichever of over 100 local disturbances lowered it, and r²SCAN+rVV10 relaxed it to zero stress. Plain r²SCAN then relaxed its atoms once more. Each site is a random La atom of a cell. The film only relaxes about the defect, and isn't melted or annealed with it, so an impurity that was there during growth may be bonded otherwise. Our plane-wave PAW DFT code relaxed each charge at fixed volume and spin, first in r²SCAN (500 eV) from distorted starts and from the neighbouring charges' structures, and then in HSE06 (450 eV) from the best of those, at Γ. Spin–orbit coupling and zero-point motion are left out. Charged cells have Kumagai and Oba's correction, and vertical levels that of Gake et al., both in our own code, with the film's dielectric constants from perturbation theory in r²SCAN, at Γ in one to three of its cells.", "known_error": "In our tests, mostly on vacancies, H and main-group guests in oxides and nitrides, a site's thermodynamic level in HSE06 moved by 0.05 eV in VASP at the same structures (root mean square), by 0.2 in a cell four times as large, and by 0.2 with 60% more starts, which moved a mean of six sites by 0.1. Most hardly moved, and a few by 1 eV or more. Those starts moved HSE06's vertical levels by 0.4 eV, and formation energies in both HSE06 and r²SCAN by 0.2, apart from two sites in Si₃N₄. Where we compared them, HSE06's gaps of such cells lay from about 1.5 eV under measured ones (SiO₂ and AlN) to about 1 over (Nb₂O₅), so whether a level near an edge is in a real film's gap isn't settled.", "check_against_measurements": "In HSE06, eleven vertical levels in amorphous oxides were 0.9 eV from measured absorption, photoemission and detrapping energies (root mean square), which misses our bar of 0.6, though an absorption also has the attraction that these leave out. The error in a change was 1.2 eV, against 2.1 for predicting none. HSE06's thermodynamic levels in two silicate glasses failed against redox potentials in melts: under 80% of pairs were in order, and changes were worse than predicting none. A melt compensates each charge and these cells don't, and the errors follow the defect's charge, by about 1 eV for each unit.", "definitions": "A level is the Fermi level at which two relaxed charges are equal in energy, whatever barrier lies between them. A vertical level keeps the atoms of its first charge, and has no attraction between electron and hole. Each method's edges are its own highest filled and lowest empty levels of the same cell with nothing added. They can be tail states, and they and the film's own traps can lie on the miscoordinated atoms that a fast quench leaves. U is the level at which a charge gains an electron less that at which it loses one. It is given only at sites where every carrier is on or beside the defect, and the spin on the Sr changes in both steps with no bond between anions made or broken, so its mean needn't be the difference of the mean levels. A carrier counts as spread if under about half of it lies in a sphere of 15 atoms' volume. So small a cell can't hold a shallow, hydrogen-like state. A state with no unpaired electron is spin-restricted. Each method has its own state of each charge, which is the lowest that it found, except that one with a spread carrier has to be 0.7 eV lower to count, and one with a carrier trapped elsewhere 0.5 eV. Charges that weren't tried can be lower, as the film itself can trap further carriers. A bond is any contact within 0.45 Å of the covalent radii's sum that no third atom bridges at over 80°. Formation energies have the Fermi level at the method's own valence edge, and exchange atoms with fcc Sr and double hcp La. They leave out what the glass itself gained, where undoing the defect shows a gain. If the Sr held all the change, its formal valence would be the charge plus 3. An atom's spin or share is that in its Voronoi cell.", "charges_tried": ["0", "−1"], "site": "5 of 6", "place_angstrom": [11.02, 2.14, 12.18], "bonds_of_the_La_that_was_there_in_r2scan": "O at 2.37, O at 2.39, O at 2.44, O at 2.44, O at 2.48 Å", "the_host_cells_atoms_by_number_of_bonds_in_r2scan": {"La": {"5": 8, "6": 17, "7": 15, "8": 2}, "O": {"3": 3, "4": 47, "5": 12, "6": 1}}, "structure_before_relaxing_made_from_the_r2scan_host": {"lattice_angstrom": [[12.421, 0.421, 0.186], [0.425, 12.312, 0.241], [0.185, 0.238, 12.143]], "positions_angstrom": {"La1": [4.16, 7.69, 5.84], "La2": [9.65, 11.9, 9.86], "La3": [10.95, 7.91, 4.19], "La4": [7.41, 8.99, 4.88], "La5": [1.46, 9.87, 4.12], "La6": [0.98, 8.54, 7.6], "La7": [1.62, 6.64, 2.17], "La8": [3.49, 9.17, 10.96], "La9": [10.35, 8.55, 9.67], "La10": [2.48, 11.75, 0.96], "La11": [3.89, 10.97, 7.68], "La12": [0.43, 1.17, 6.45], "La13": [2.88, 1.97, 9.9], "La14": [11.09, 0.85, 3.43], "La15": [5.96, 11.67, 10.76], "La16": [8.38, 11.49, 2.75], "La17": [4.83, 6.02, 12.04], "La18": [8.47, 5.75, 6.68], "La19": [6.52, 2.39, 9.13], "La20": [6.88, 8.6, 8.55], "La21": [10.77, 6.17, 0.32], "La22": [4.8, 8.68, 2.32], "La23": [4.47, 5.54, 8.35], "La24": [11.04, 4.44, 4.1], "La25": [4.81, 12.5, 3.65], "La26": [1.34, 4.95, 6.2], "La27": [11.62, 10.38, 1.04], "La28": [1.58, 5.58, 10.2], "La29": [1.01, 11.6, 9.94], "La30": [7.2, 2.44, 3.92], "La31": [7.65, 8.65, 12.23], "La32": [7.83, 6.08, 2.73], "La33": [10.48, 10.85, 6.29], "La34": [9.29, 2.31, 6.63], "La35": [1.57, 3.12, 1.08], "La36": [8.09, 5.39, 10.48], "La37": [11.13, 4.41, 8.86], "La38": [4.08, 2.4, 6.28], "La39": [5.24, 2.47, 0.69], "La40": [7.07, 12.0, 6.69], "La41": [4.62, 4.96, 3.65], "O42": [3.0, 7.71, 3.79], "O43": [6.21, 4.19, 10.94], "O44": [0.93, 1.55, 11.61], "O45": [8.65, 6.51, 12.48], "O46": [6.22, 6.57, 7.38], "O47": [10.91, 5.13, 6.61], "O48": [0.17, 11.58, 5.33], "O49": [8.94, 6.93, 8.77], "O50": [10.26, 6.12, 2.58], "O51": [5.58, 9.43, 6.55], "O52": [8.47, 3.92, 8.38], "O53": [4.4, 3.28, 8.46], "O54": [2.92, 3.92, 11.28], "O55": [3.86, 4.99, 5.91], "O56": [12.84, 6.0, 4.26], "O57": [6.54, 7.21, 10.6], "O58": [2.16, 9.82, 9.03], "O59": [6.74, 2.1, 6.32], "O60": [6.37, 0.97, 2.03], "O61": [1.81, 2.81, 5.64], "O62": [5.86, 7.16, 4.21], "O63": [1.36, 10.24, 11.85], "O64": [5.23, 9.75, 0.22], "O65": [5.13, 9.86, 9.39], "O66": [8.86, 0.67, 4.42], "O67": [4.46, 12.48, 5.9], "O68": [12.52, 8.84, 2.68], "O69": [11.47, 10.37, 8.65], "O70": [3.43, 11.86, 10.85], "O71": [0.65, 5.27, 0.39], "O72": [5.96, 6.87, 1.39], "O73": [3.56, 6.82, 10.21], "O74": [2.58, 9.47, 6.21], "O75": [9.76, 10.01, 4.17], "O76": [1.96, 0.55, 8.1], "O77": [4.83, 2.62, 4.08], "O78": [1.05, 4.01, 8.54], "O79": [11.15, 2.11, 8.19], "O80": [6.52, 4.14, 2.39], "O81": [6.75, 11.35, 4.43], "O82": [8.04, 13.15, 10.68], "O83": [10.39, 4.28, 11.19], "O84": [0.61, 11.32, 2.32], "O85": [4.95, 1.61, 10.93], "O86": [12.11, 9.07, 5.85], "O87": [11.63, 2.87, 2.13], "O88": [8.2, 9.97, 10.22], "O89": [8.64, 4.17, 4.69], "O90": [7.45, 9.22, 2.36], "O91": [10.29, 12.47, 1.75], "O92": [10.29, 8.6, -0.15], "O93": [3.28, 4.7, 1.86], "O94": [2.38, 6.64, 7.57], "O95": [11.16, 2.42, 5.19], "O96": [3.21, 1.4, 1.52], "O97": [11.44, 12.35, 11.29], "O98": [5.79, 12.6, 8.54], "O99": [9.22, 12.53, 7.67], "O100": [3.27, 7.61, 0.82], "O101": [3.46, 10.71, 2.91], "O102": [8.82, 7.14, 4.86], "O103": [11.84, 6.82, 9.96], "O104": [8.43, 9.8, 6.94], "Sr105": [11.02, 2.14, 12.18]}}, "gap_in_hse06_ev": 4.7, "gap_in_r2scan_ev": 3.69, "levels": [{"charges": "0/−1", "above_valence_edge_in_hse06_ev": 1.01, "below_conduction_edge_in_hse06_ev": 3.69, "above_valence_edge_in_r2scan_ev": 0.07, "notes_on_hse06": ["Here a carrier lies mainly on the film's atoms beyond the defect's first neighbours at charge 0, in a trap that the film has anyway or that the defect made."]}], "gained_by_the_glass_itself_in_hse06_ev": 0.29, "states_in_hse06": [{"charge": "0", "unpaired_electrons": 1, "carriers": "some trapped elsewhere in the film", "lowest_of_the_charges_tried_at_fermi_levels": "below 1.01 eV", "formation_energy_in_r2scan_ev": 3.47, "bonds_of_the_added_Sr": "O at 2.35, O at 2.42, O at 2.43, O at 2.44 Å", "atoms_with_most_spin": [{"atom": "O70", "spin": 0.61, "from_the_added_atom_angstrom": 6.3, "bonds": "La at 2.46, La at 2.51, La at 2.53, La at 2.84, La at 2.87, La at 3.04 Å"}, {"atom": "O76", "spin": 0.35, "from_the_added_atom_angstrom": 6.3, "bonds": "La at 2.44, La at 2.52, La at 2.52, La at 2.59, La at 2.82 Å"}], "other_minima": [{"uncorrected_energy_over_this_in_hse06_ev": 0.17, "unpaired_electrons": 1}, {"uncorrected_energy_over_this_in_hse06_ev": 0.62, "unpaired_electrons": 1, "carriers": "on or beside the defect"}, {"uncorrected_energy_over_this_in_hse06_ev": 1.11, "unpaired_electrons": 1, "carriers": "on or beside the defect"}], "unpaired_electrons_tried_in_either_method": [1], "starts": {"HSE06": 6, "r²SCAN": 10}, "largest_force_ev_per_angstrom": 0.031, "relaxed_positions_of_atoms_that_moved_over_0.15_angstrom": {"La1": [3.81, 7.76, 5.56], "La2": [9.62, 11.32, 9.86], "La3": [10.87, 7.95, 4.01], "La4": [7.23, 8.94, 5.06], "La5": [1.36, 9.94, 3.96], "La6": [0.91, 8.68, 7.57], "La7": [1.52, 6.66, 2.02], "La8": [3.03, 9.16, 10.73], "La9": [11.0, 8.06, 10.16], "La10": [2.62, 11.78, 0.88], "La12": [0.72, 0.97, 6.13], "La13": [3.11, 2.27, 9.98], "La14": [11.05, 0.94, 3.24], "La16": [8.25, 11.45, 2.89], "La17": [5.17, 6.09, 11.84], "La18": [8.94, 5.68, 6.83], "La19": [6.74, 2.37, 9.11], "La20": [6.7, 8.61, 8.69], "La21": [10.74, 4.99, 0.72], "La22": [4.72, 8.76, 2.01], "La23": [4.73, 5.66, 8.0], "La26": [1.22, 5.03, 6.29], "La27": [11.64, 10.63, 0.85], "La28": [1.91, 5.72, 10.34], "La29": [0.94, 12.23, 9.92], "La30": [7.2, 2.45, 4.1], "La31": [8.06, 8.61, 12.24], "La32": [7.63, 6.05, 3.08], "La33": [10.45, 10.65, 6.28], "La34": [9.55, 2.11, 6.62], "La36": [8.36, 5.42, 10.25], "La37": [11.33, 3.98, 8.95], "La38": [3.99, 2.35, 6.45], "La40": [7.28, 12.04, 6.8], "La41": [4.41, 4.76, 3.71], "O42": [2.88, 7.9, 3.45], "O43": [6.65, 4.06, 11.14], "O44": [1.37, 1.66, 11.46], "O45": [9.58, 6.82, 11.75], "O46": [6.97, 6.23, 7.97], "O47": [11.23, 4.8, 6.68], "O48": [-0.04, 11.5, 5.14], "O49": [10.12, 6.3, 8.89], "O50": [9.95, 6.0, 2.64], "O51": [5.4, 8.97, 6.67], "O52": [8.82, 3.64, 8.36], "O53": [4.66, 3.47, 8.48], "O54": [3.37, 4.08, 11.6], "O56": [12.66, 6.19, 4.28], "O57": [6.89, 7.24, 10.69], "O58": [1.86, 10.37, 8.75], "O59": [6.95, 2.06, 6.49], "O60": [6.45, 1.04, 2.15], "O61": [1.83, 2.93, 5.78], "O63": [1.42, 10.62, 11.7], "O64": [4.29, 10.19, 0.13], "O65": [4.86, 9.8, 9.39], "O67": [3.65, 12.61, 5.78], "O68": [12.38, 8.93, 2.51], "O69": [11.07, 9.79, 8.54], "O70": [3.43, 12.13, 10.25], "O71": [0.5, 5.15, 0.22], "O72": [6.26, 6.94, 1.3], "O73": [3.98, 6.72, 9.92], "O74": [2.5, 9.61, 6.06], "O75": [9.45, 9.88, 4.28], "O76": [2.24, 0.92, 8.14], "O77": [4.84, 2.52, 4.33], "O78": [1.13, 4.29, 8.75], "O79": [11.63, 1.8, 8.09], "O80": [6.41, 4.14, 2.55], "O81": [6.58, 11.35, 4.68], "O82": [8.22, 13.08, 10.62], "O83": [10.2, 3.93, 11.11], "O84": [0.68, 11.51, 2.23], "O86": [12.06, 9.03, 5.69], "O87": [11.59, 3.22, 2.21], "O88": [7.66, 10.04, 10.36], "O89": [8.74, 4.11, 4.88], "O90": [7.1, 9.53, 2.12], "O91": [10.14, 12.27, 1.78], "O92": [10.03, 9.42, -0.46], "O93": [2.74, 4.67, 2.31], "O94": [2.37, 6.84, 7.28], "O95": [11.38, 2.33, 5.1], "O97": [11.28, 12.38, 11.11], "O99": [9.44, 12.35, 7.69], "O100": [3.27, 7.4, 0.51], "O102": [8.75, 7.14, 5.01], "O103": [13.29, 8.14, 10.15], "O104": [8.14, 9.78, 7.06], "Sr105": [9.47, 1.71, 11.83]}}, {"charge": "−1", "unpaired_electrons": 0, "lowest_of_the_charges_tried_at_fermi_levels": "above 1.01 eV", "formation_energy_in_r2scan_ev": 3.54, "correction_included_in_hse06_ev": 0.11, "bonds_of_the_added_Sr": "O at 2.35, O at 2.39, O at 2.42, O at 2.44 Å", "other_minima": [{"uncorrected_energy_over_this_in_hse06_ev": 0.12, "unpaired_electrons": 0}, {"uncorrected_energy_over_this_in_hse06_ev": 0.22, "unpaired_electrons": 0}], "unpaired_electrons_tried_in_either_method": [0], "starts": {"HSE06": 3, "r²SCAN": 8}, "largest_force_ev_per_angstrom": 0.026, "relaxed_positions_of_atoms_that_moved_over_0.15_angstrom": {"La1": [3.86, 7.81, 5.6], "La2": [9.66, 11.35, 9.87], "La3": [10.89, 7.95, 4.01], "La4": [7.27, 8.98, 5.01], "La5": [1.38, 9.94, 3.97], "La6": [0.95, 8.7, 7.6], "La7": [1.54, 6.64, 2.02], "La8": [3.09, 9.15, 10.76], "La9": [11.01, 8.08, 10.16], "La10": [2.69, 11.71, 0.86], "La11": [3.81, 11.1, 7.64], "La12": [0.7, 1.02, 6.13], "La13": [3.17, 2.11, 9.97], "La14": [11.07, 0.93, 3.24], "La15": [5.82, 11.58, 10.74], "La16": [8.29, 11.48, 2.89], "La17": [5.18, 6.09, 11.84], "La18": [8.91, 5.71, 6.81], "La19": [6.76, 2.37, 9.12], "La20": [6.72, 8.65, 8.67], "La21": [10.75, 5.01, 0.71], "La22": [4.76, 8.69, 2.08], "La23": [4.72, 5.63, 8.02], "La26": [1.2, 5.09, 6.25], "La27": [11.67, 10.61, 0.86], "La28": [1.92, 5.68, 10.32], "La29": [1.05, 12.25, 9.96], "La30": [7.19, 2.44, 4.1], "La31": [8.06, 8.63, 12.24], "La32": [7.64, 6.05, 3.08], "La33": [10.48, 10.64, 6.3], "La34": [9.53, 2.1, 6.61], "La36": [8.36, 5.44, 10.24], "La37": [11.32, 4.01, 8.9], "La38": [3.89, 2.37, 6.44], "La40": [7.25, 12.02, 6.83], "La41": [4.4, 4.76, 3.71], "O42": [2.89, 7.83, 3.51], "O43": [6.64, 4.13, 11.14], "O44": [1.31, 1.7, 11.42], "O45": [9.58, 6.84, 11.75], "O46": [6.91, 6.29, 7.91], "O47": [11.21, 4.85, 6.63], "O48": [-0.03, 11.5, 5.15], "O49": [10.08, 6.37, 8.86], "O50": [9.95, 6.01, 2.63], "O51": [5.43, 9.13, 6.63], "O52": [8.8, 3.69, 8.33], "O53": [4.65, 3.45, 8.48], "O54": [3.36, 4.04, 11.55], "O56": [12.66, 6.19, 4.23], "O57": [6.9, 7.26, 10.68], "O58": [1.94, 10.4, 8.8], "O59": [6.99, 2.03, 6.49], "O60": [6.46, 1.05, 2.14], "O61": [1.77, 3.0, 5.67], "O63": [1.43, 10.54, 11.74], "O64": [4.46, 10.03, 0.22], "O65": [4.87, 9.82, 9.39], "O67": [3.65, 12.61, 5.74], "O68": [12.41, 8.92, 2.52], "O69": [11.11, 9.8, 8.56], "O70": [3.5, 12.11, 10.65], "O71": [0.51, 5.15, 0.21], "O72": [6.29, 6.92, 1.29], "O73": [3.98, 6.73, 9.93], "O74": [2.51, 9.64, 6.08], "O75": [9.52, 9.91, 4.29], "O76": [2.2, 1.05, 8.0], "O77": [4.83, 2.52, 4.33], "O78": [1.05, 4.41, 8.65], "O79": [11.57, 1.84, 8.07], "O80": [6.4, 4.14, 2.55], "O81": [6.63, 11.41, 4.68], "O82": [8.36, 13.15, 10.6], "O83": [10.21, 3.98, 11.08], "O84": [0.7, 11.5, 2.24], "O85": [5.24, 1.6, 10.93], "O87": [11.56, 3.21, 2.18], "O88": [7.68, 10.06, 10.35], "O89": [8.7, 4.15, 4.84], "O90": [7.2, 9.45, 2.26], "O91": [10.17, 12.27, 1.76], "O92": [10.04, 9.43, -0.46], "O93": [2.78, 4.65, 2.26], "O94": [2.43, 6.88, 7.28], "O95": [11.33, 2.35, 5.09], "O97": [11.37, 12.37, 11.1], "O99": [9.43, 12.34, 7.67], "O100": [3.28, 7.36, 0.54], "O103": [13.31, 8.13, 10.15], "O104": [8.19, 9.77, 7.04], "Sr105": [9.61, 1.74, 11.82]}}]}